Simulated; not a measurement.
{"formula": "Rb2Te", "space_group": "Pnma", "property": "effective masses", "method": {"name": "r²SCAN+rVV10 without spin–orbit coupling or phonons, as the bare bands' conductivity masses, averaged over each edge's carriers at 300 K", "program": "The DFT code and BoltzTraP2 26.3.1", "known_error": "We have no test on bands as narrow as its holes', whose masses depend strongly on the functional, and whose real carriers often hop as small polarons, while in our tests the electrons' masses of 12 semiconductors were 8% off HSE06's."}, "notes": ["A carrier's mass is the harmonic mean over directions.", "The distance to the next band is the least at one k-point, among the states within 0.1 eV of the edge.", "Spin–orbit coupling on its heavy atoms can change the masses markedly.", "The remaining notes are on the crystal's structure and ground state.", "The gap in r²SCAN+rVV10 is typically 20 to 30% too narrow, by our tests.", "With spin–orbit coupling a gap in r²SCAN+rVV10 is usually too narrow, so it needn't be nearer the real one than the gap without."], "caution": "Some of these results are doubtful; see the notes after them.", "values": {"electron_mass_mₑ": 0.27, "electron_masses_by_direction_mₑ": {"along c": 0.26, "along b": 0.28, "along a": 0.28}, "electron_density_of_states_mass_mₑ": 0.27, "effective_density_of_conduction_states_at_300_K_per_cm3": 3.5e+18, "conduction_bottom_at": "Γ", "distance_to_the_next_conduction_band_eV": 1.02, "hole_mass_mₑ": 4.8, "hole_masses_by_direction_mₑ": {"along b": 3.3, "along a": 5.4, "along c": 7.3}, "hole_density_of_states_mass_mₑ": 6.4, "effective_density_of_valence_states_at_300_K_per_cm3": 4.1e+20, "valence_top_at": "Γ", "distance_to_the_next_valence_band_eV": 0.0}, "structure": {"cell": {"a": 8.861, "b": 5.542, "c": 10.986}, "sites": [["Rb", "4c", 0.0311, 0.25, 0.1794], ["Rb", "4c", 0.1536, 0.25, 0.5713], ["Te", "4c", 0.2467, 0.25, 0.8849]], "relaxed_in": "r²SCAN+rVV10", "starting_structure": "a calculated one from the Open Quantum Materials Database"}, "ground_state": {"method": "r²SCAN+rVV10", "program": "dft", "energy_above_hull_meV_per_atom": 0, "magnetic_order": "none"}, "notes_on_the_results": {"notes": ["A check of the slopes at some points suggests that the interpolation makes the holes about 8% too heavy."]}, "run_times": {"this_property": ["r²SCAN+rVV10 single point with band energies, 6 runs (12 atoms, 24 k-points): from 9 s (bands at 28 k-points) to 34 s (bands at 320 k-points) on 16 vCPUs (AMD EPYC), summing to 1.9 min.", "r²SCAN+rVV10 single point with band energies (12 atoms, 24 k-points, bands at 1 k-point): 11 s on 4 vCPUs (AMD EPYC).", "BoltzTraP2, band interpolation and Boltzmann transport (12 atoms, 10 bands, 461 irreducible k-points): 8 s on 4 vCPUs (AMD EPYC).", "Together these used 31 vCPU-minutes."]}}